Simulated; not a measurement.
{"formula": "Zn2Co3O8", "space_group": "P6_3mc", "property": "Bader charges", "method": {"name": "r²SCAN+U (U = 2.3 eV on Co), with Bader's analysis of the density", "program": "our DFT code", "known_error": "In our tests on over 100 crystals, our DFT code's and VASP's mean charges of an element differed by 0.01 e in the median, and by about 0.3 e at most, in perchlorates, where our DFT code's match a calculation with all the electrons."}, "notes": ["Sites are numbered by element in the order of the structure's list, and are given only where an element's atoms differ by 0.05 e or more.", "A Bader charge is not an oxidation state: in a salt it's usually smaller, and in an alloy it also counts how the atoms share the space.", "Our own script averages the atoms' charges, and gives any maximum of the density on a bond between two like atoms of a non-metal or metalloid to those atoms.", "The remaining notes are on the crystal's structure and ground state.", "In our tests on oxides, the gap in r²SCAN with a U missed measured ones by 0.5 eV on average, and was about as often too wide as too narrow.", "r²SCAN+U can choose the wrong magnetic order, or give one to a crystal that really has none."], "caution": "The crystal's structure or ground state is in some doubt; see the notes after the results.", "values": {"mean_charges_e": {"Zn": 1.41, "Co": 1.67, "O": -0.98}, "charges_of_unlike_sites_e": {"Zn1": 1.38, "Zn2": 1.44, "O1": -0.85, "O2": -1.05, "O3": -0.92, "O4": -1.05}, "mean_basin_volumes_Å3": {"Zn": 9.4, "Co": 6.7, "O": 11.0}}, "structure": {"cell": {"a": 5.644, "c": 9.217}, "sites": [["Zn", "2b", "1/3", "2/3", 0], ["Zn", "2b", "1/3", "2/3", 0.3957], ["Co", "6c", 0.1639, 0.8361, 0.6812], ["O", "2a", 0, 0, 0.0746], ["O", "2b", "1/3", "2/3", 0.7886], ["O", "6c", 0.1569, 0.8431, 0.2805], ["O", "6c", 0.4815, 0.5185, 0.5659]], "relaxed_in": "r²SCAN+U (U = 2.3 eV on Co)", "starting_structure": "a calculated one from the Materials Project"}, "ground_state": {"method": "r²SCAN+U", "program": "our DFT code", "energy_above_hull_meV_per_atom": 112, "magnetic_order": "antiferromagnetic"}, "notes_on_the_results": {"notes": ["The remaining notes are on the crystal's structure and ground state.", "The crystal's relaxation began in space group P1 with 26 atoms in the primitive cell, and ended within 0.03 Å of the higher symmetry of space group P6_3mc.", "Learned potentials relaxed some other structures of this formula and put them higher, and DFT didn't calculate them, so one may still be lower."]}, "run_times": {"this_property": ["Our DFT code, r²SCAN+U single point with Bader charges (52 atoms, 96 k-points, spin-polarised): 11 min on 16 vCPUs (AMD EPYC)."]}}